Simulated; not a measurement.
{"formula": "YAgGa2Al", "space_group": "I-4m2", "property": "optical response and colour of a metal", "method": {"name": "r²SCAN", "program": "dft", "known_error": "In our tests on 21 metals, its reflectance near 633 nm missed the measured one by 4 percentage points in the median, but by 19 to 28 in copper, TiN and AuAl₂, and in an earlier test by 38 in VN."}, "notes": ["The spectrum is that of independent particles, without local fields or spin–orbit coupling. The free electrons' damping isn't calculated, but taken as 0.1 eV. The transitions between bands are smeared by 0.1 eV, and their lifetimes, which would smooth peaks and dips, are left out.", "A reflectance is a flat surface's at normal incidence, and the colour is that of its mirror reflection in daylight. They and ε are means over polarisations. The film is free-standing and has that mean ε, and the sunlight is AM1.5G. The sphere is far smaller than the wavelength, and a value for a range is a mean over photon energy. The dip is the lowest clear local minimum from 390 to 750 nm, and its place is only rough.", "r²SCAN puts the filled d bands of Ag too high, so any transitions from them begin too low, in a true metal by some tenths of an eV.", "The lowest plasmon is taken as the first energy at which ε₁ rises through zero with an ε₂ under 2, or under 5 if that zero is sharp. The strongest peak of energy loss can lie far higher. Over 8 eV ε₁ often grazes zero, so the plasmon can be many eV wide, and another zero could have counted. Its energy hasn't been tested against measurement."], "values": {"unscreened_plasma_energy_of_free_electrons_eV": 4.28, "least_unscreened_plasma_energy_over_polarisations_eV": 3.33, "polarisation_of_plasmon_and_onset": "across c", "lowest_plasmon_eV": 14.39, "interband_onset_eV": null, "reflectance_percent": {"450 nm": 54, "550 nm": 52, "633 nm": 55, "650 nm": 56}, "permittivity_at_633_nm": {"ε1": -0.4, "ε2": 22}, "dip_in_reflectance": {"wavelength_nm": 410, "reflectance_percent": 48}, "interband_ε2": {"0.5 eV": 17, "0.75 eV": 42, "1 eV": 34, "1.25 eV": 25, "1.5 eV": 25, "2 eV": 21, "3 eV": 14, "5 eV": 7.6}, "plasmonic_quality_−ε1/ε2_at_633_nm": 0.02, "colour_CIELAB": {"L*": 78, "a*": 0, "b*": 0, "C*": 0}, "sunlight_absorbed_by_an_opaque_piece_percent": 43, "daylight_through_a_10_nm_film_percent": 21, "width_of_hyperbolic_range_eV": 0.1, "absorption_of_a_small_sphere_in_water_um2_per_um3": {"400 to 700 nm": 14, "700 to 1350 nm": 4.8}, "mean_interband_ε2_from_800_to_2500_nm": 32}, "structure": {"cell": {"a": 4.135, "c": 11.076}, "sites": [["Y", "2a", 0, 0, 0], ["Ag", "2c", 0, 0.5, 0.25], ["Ga", "4e", 0, 0, 0.3917], ["Al", "2d", 0, 0.5, 0.75]], "relaxed_in": "r²SCAN", "starting_structure": "a calculated one from the Alexandria database"}, "ground_state": {"method": "r²SCAN", "program": "dft", "energy_above_hull_meV_per_atom": 0, "magnetic_order": "none"}, "notes_on_the_results": {"notes": ["The free electrons' plasma energy is 4.28 eV (4.7 across c and 3.3 along c). The plasmon is given for light polarised across c, where the crystal conducts best. That polarisation's ε₁ first rises through zero at 0.77 eV, but with an ε₂ of 30 that is too damped to count as a plasmon. The lowest zero that is sharp, or has little loss, is the plasmon at 14.39 eV.", "Up to 8 eV, the mean ε₂ of the transitions between bands has a local peak of 45 at 0.7 eV. For light polarised across c, the ε₂ of the transitions between bands is already over 1 at 0.3 eV, the lowest energy that is looked at, so no onset is given. A clear window, in which it stays under 1 just above the plasmon, is looked for only where the plasmon lies under 5 eV.", "At 633 nm, depending on the polarisation, it reflects 54% across c and 58% along c, a contrast of 5 points by the unrounded values.", "The absorption of a small sphere of it in water has no strong, clear peak between 0.5 and 5 eV, but rises to 66 μm² per μm³ by 5 eV. The sphere's plasmon needs ε₁ near −3.5 and a small ε₂.", "From 0.42 eV to 0.52 eV the crystal is hyperbolic: ε₁ is negative for one polarisation and positive for another, and in both larger in size than ε₂. The loss matters least at 0.48 eV, where ε is −44 + 25i across c and 56 + 33i along c. Its lower end is set by the positive ε₁, and just beyond it ε is 22 + 23i along c. Its upper end is set by the negative ε₁, and just beyond it ε is −25 + 25i across c."]}, "run_times": {"this_property": ["r²SCAN single point with independent-particle optics (5 atoms, 800 k-points, 34 empty bands): 5.7 min on 4 vCPUs (AMD EPYC)."]}}